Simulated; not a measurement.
{"formula": "YGaO3", "space_group": "Pnma", "property": "point defect", "of": {"defect": "Si on Ga's site"}, "method": {"name": "HSE06 supercell at one k-point, with the atoms held where r²SCAN left them after a search in PBEsol, and corrected for its size", "program": "VASP 6.6.1, with our DFT code for the band gap and the permittivities, and pydefect 0.10.1 for the correction", "known_error": "Twenty donors' levels were 0.13 eV from measured ones on average, but the eight deeper than 0.1 eV were 0.3 off and the worst 1.2."}, "notes": ["Charges from +1 to −1 were calculated, in a supercell of 80 atoms whose images lie 10.5 Å apart. There, at one mean-value k-point, away from Γ, VASP relaxed nine defect structures with PBEsol, and then, with r²SCAN, the best at each charge that the defect held. A relaxation stops, often at its first step in the second functional, once it is predicted to gain under 4 meV more in the first or 8 meV in the second, and that gain is counted. One that runs out of steps may have up to 50 meV left. The size correction (after Kumagai and Oba) uses a static permittivity of 17.5 to 19.9 by axis.", "Only the nearest neighbours are listed, so longer bonds may be left out.", "The remaining notes are on the crystal's structure and ground state.", "The gap in r²SCAN is typically 20 to 30% too narrow, by our tests."], "caution": "Some of these results are doubtful; see the notes after them.", "structure": {"cell": {"a": 5.536, "b": 7.545, "c": 5.256}, "sites": [["Y", "4c", 0.0671, 0.25, 0.4821], ["Ga", "4a", 0, 0, 0], ["O", "4c", 0.4651, 0.25, 0.6057], ["O", "8d", 0.197, 0.5543, 0.6952]], "relaxed_in": "r²SCAN", "starting_structure": "a calculated one from the Materials Cloud three-dimensional crystals database, as copied in the data set Massive Atomic Diversity"}, "values": {"host_band_gap_eV": 5.82, "stable_charges": [1, 0], "transition_levels": [{"charges": "+1/0", "above_valence_band_eV": 5.8, "below_conduction_band_eV": 0.02, "kind": "shallow donor"}]}, "ground_state": {"method": "r²SCAN", "program": "our DFT code", "energy_above_hull_meV_per_atom": 31, "magnetic_order": "none"}, "notes_on_the_results": {"notes": ["VASP then ran HSE06 on two of the defect's structures and on the perfect cell, with the atoms held. Those are the states that were stable in r²SCAN or might become so, and the hybrid hasn't tested any other charge. The valence-band top is the perfect cell's highest level, moved by r²SCAN's step from its k-point to the true top, and the gap of 5.8 eV is HSE06's by our DFT code.", "As the Fermi level rises through the gap, the defect's charge goes from +1 to 0. (+1/0) is shallow: no deeper state of its electron was found, and a hydrogen-like model with a calculated band mass of 0.47 free-electron masses binds it by roughly 0.018 eV. No negative state was found to be stable in the gap.", "Counting from the valence-band top, the study from r²SCAN's energies, in the same gap, has (+1/0) shallow, about 0.018 eV from the conduction-band bottom by a hydrogen-like model.", "At a charge of +1, it has 6 O at 1.82 to 1.86 Å, where Ga had 6 O at 1.98 to 2.01 Å.", "In HSE06 some of the charge is in a band at a charge of 0, so that state is left out.", "At a charge of −1 the extra electrons spread widely from each of the search's usual starting structures that settled in PBEsol, whose conduction band lies too low. So four distorted starting structures were relaxed again at a k-point where that band lies 0.47 eV higher. The lowest structure that kept those electrons localised was relaxed in r²SCAN at the usual k-point, and kept them there too.", "These further numbers aren't settled. A state at a charge of 0 isn't counted, since some of the charge is in a band. If it is counted, then by HSE06's own states, at +1 and 0, (+1/0) lies 0.31 eV inside the conduction band. The energy of so spread an electron depends on the cell. At its one k-point, the perfect crystal's lowest empty level lies 0.66 eV above the conduction-band bottom, and the electron gains up to 0.15 eV by exchange with itself.", "A shallow level's depth isn't the hybrid's own, since the model takes its mass and permittivity from the study in r²SCAN. HSE06 often makes so wide a gap too narrow, by a few tenths of an eV or, in the widest, by over 2 eV, so levels may lie further from one edge or both than is given, and one just inside the true gap may be missed."]}, "run_times": {"this_property": ["Our DFT code, r²SCAN single point (20 atoms, 54 k-points): 10 s on 4 vCPUs (AMD EPYC).", "Our DFT code, HSE06 single point with band energies (20 atoms, 24 k-points, bands at 2 k-points): 43 s on 16 vCPUs (AMD EPYC).", "Our DFT code, r²SCAN single point with band energies (20 atoms, 96 k-points, bands at 4 k-points): 16 s on 4 vCPUs (AMD EPYC).", "Our DFT code, r²SCAN DFPT Γ-point phonons, permittivity and Born charges with their ground state (20 atoms, 54 k-points, further k-points of its own for the field's response): 30 s on 16 vCPUs (AMD EPYC).", "pydefect, finite-size charge corrections, 11 runs: 2 to 3 s each on 4 vCPUs, summing to 31 s.", "Its runs, timed or not, include those on the perfect crystal, and the semilocal search for the defect's structures."]}}